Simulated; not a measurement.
{"formula": "FrNp2O6", "space_group": "P-1", "property": "magnetic ground state among collinear orders", "method": {"name": "r²SCAN+U (U = 1 eV on Np)", "program": "dft", "known_error": "Our tests don't give its error for the magnetic order of a compound of Np or Pu, and it can choose the wrong order, or give one to a crystal that really has none."}, "notes": ["The moments are spins alone, and a site's is that within a sphere whose radius is about 0.4 of its atom's shortest bond.", "A label such as Np4 counts that element's sites, in the structure's order.", "The values with spin–orbit coupling rest on a further run, with no atom moved and the spins started along c. All the others leave it out. A small change in an actinide's spin doesn't show that the coupling matters little.", "Nearly all the compounds of Fr from which the hull is built are copies of like elements' compounds, so a missing competing phase is likelier than usual.", "The moments on neptunium are the spins alone, without the orbital moment, which opposes the spin and is usually as large or larger. The real moments on neptunium, and their order, may be quite different, or they may vanish.", "With spin–orbit coupling a gap in r²SCAN+U is usually too narrow, so it needn't be nearer the real one than the gap without.", "With a U, an order of the f orbitals can distort a crystal far more than it really does."], "caution": "Some of these results are doubtful; see the notes after them.", "values": {"magnetic_order": "ferrimagnetic", "kind_of_order_is_decided_in_this_method": true, "net_moment_μB_per_formula_unit": 2.0, "magnetisation_T": 0.13, "site_moments_μB": {"Np4": 1.03, "Np1": 1.68, "Np2": -0.97, "Np3": 1.66, "O5": -0.06, "O1": 0.04, "O4": -0.08, "O6": -0.06, "O3": -0.09, "O2": 0.03}, "with_spin_orbit": {"sizes_of_spin_moments_μB": {"Np": {"from": 0.91, "to": 1.55}}, "net_spin_moment_μB_per_formula_unit": 1.87}, "without_it_on_the_same_k_points": {"sizes_of_spin_moments_μB": {"Np": {"from": 0.97, "to": 1.68}}, "net_spin_moment_μB_per_formula_unit": 2.0}, "list_of_orders": [{"order": "the ground state's order (spins opposed in none of the Np1–Np3 pairs at 3.95 Å, none of the Np3–Np4 pairs at 3.96 Å, all of the Np1–Np2 pairs at 3.96 Å, all of the Np2–Np3 pairs at 3.96 Å and all of the Np2–Np4 pairs at 4.00 Å)", "energy_meV_per_magnetic_atom": -3.9}, {"order": "spins opposed in none of the Np1–Np3 pairs at 3.95 Å, none of the Np3–Np4 pairs at 3.96 Å, half of the Np1–Np2 pairs at 3.96 Å, half of the Np2–Np3 pairs at 3.96 Å and half of the Np2–Np4 pairs at 4.00 Å", "energy_meV_per_magnetic_atom": -1.8}, {"order": "spins opposed in none of the Np1–Np3 pairs at 3.95 Å, half of the Np3–Np4 pairs at 3.96 Å, half of the Np1–Np2 pairs at 3.96 Å, half of the Np2–Np3 pairs at 3.96 Å and all of the Np2–Np4 pairs at 4.00 Å", "energy_meV_per_magnetic_atom": -1.6}, {"order": "parallel spins", "energy_meV_per_magnetic_atom": 0}]}, "structure": {"cell": {"a": 7.903, "b": 7.912, "c": 7.921, "alpha": 89.86, "beta": 60.18, "gamma": 60.43}, "sites": [["Fr", "2i", 0.2454, 0.3893, 0.6239], ["Np", "1a", 0, 0, 0], ["Np", "1b", 0, 0, 0.5], ["Np", "1d", 0.5, 0, 0], ["Np", "1e", 0.5, 0.5, 0], ["O", "2i", 0.1348, 0.928, 0.6605], ["O", "2i", 0.2159, 0.709, 0.327], ["O", "2i", 0.2175, 0.0756, 0.9364], ["O", "2i", 0.2736, 0.0688, 0.289], ["O", "2i", 0.2914, 0.6678, 0.9137], ["O", "2i", 0.3674, 0.3318, 0.0572]], "relaxed_in": "r²SCAN+U (U = 1 eV on Np)", "starting_structure": "a guess, made by putting other elements into another crystal's structure, with its cell estimated from like compounds, by learned potentials and a fit to DFT's volumes"}, "ground_state": {"method": "r²SCAN+U", "program": "dft", "energy_above_hull_meV_per_atom": 0}, "notes_on_the_results": {"notes": ["By their coarse meshes of k-points, the list's energies can be several meV off.", "The crystal's relaxation began in space group Fd-3m with 18 atoms in the primitive cell, and didn't keep that symmetry.", "Spins are opposed in all of the Np1–Np2 pairs at 3.96 Å and in all of the Np2–Np3 pairs at 3.97 Å. The pairs that O bridges at over 140° are Np–O–Np at 4.00 Å (143°), all opposed.", "This is the lowest state found from 31 collinear starts. The list's distances and energies, per Np, are from rougher runs with fewer k-points, on the structure relaxed from parallel spins. With the two compared states relaxed and with the full k-points, this state lies 4.0 meV per Np below parallel spins. The list leaves out further states, from −1.5 up.", "The electrons with a U may settle in several states, and this is the lowest that a search found in this cell. The orbitals with a U have less symmetry than the starting structure, and the atoms were free to follow. A run that starts from free atoms' orbitals, with high parallel spins, ends instead in a metal. Before DFT's relaxation, which may have begun from a structure that a learned potential had relaxed, that lies 25 meV per atom above the lowest state that a search of the orbitals finds."]}}